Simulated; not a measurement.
{"formula": "LiMgAsO4", "space_group": "Cmcm", "property": "relaxed structure and formation energy", "method": {"name": "r²SCAN", "program": "dft", "known_error": "On oxides and halides in our tests, it missed measured formation enthalpies by 0.07 eV per atom and volumes by 1% on average. Its competing phases and elements may have used any of our builds. Put on one zero, their energies agreed within 0.13 meV per atom in nine of ten, but about one magnetic run in fifty ended in another state."}, "notes": ["A learned potential took the relaxation's first steps, and DFT finished it. No distortion of lower symmetry was looked for, except any that an order of spins or orbitals brings, so the crystal may be unstable against one.", "The hull is built from a list of measured and predicted phases of these elements, in the same method. Most of those were relaxed by a learned potential and then loosely by DFT, which in a few left the potential's cell as it was.", "A label such as O1 counts that element's sites, in the structure's order.", "The formation energy is relative to bcc Li, hcp Mg, black As (not its usual form) and O₂ molecules.", "The gap in r²SCAN is typically 20 to 30% too narrow, by our tests."], "structure": {"cell": {"a": 5.569, "b": 8.503, "c": 6.213}, "sites": [["Li", "4c", 0, 0.3352, 0.25], ["Mg", "4a", 0, 0, 0], ["As", "4c", 0, 0.6495, 0.25], ["O", "8f", 0, 0.239, 0.529], ["O", "8g", 0.239, 0.522, 0.25]], "relaxed_in": "r²SCAN", "before_relaxation": {"source": "a calculated one from the Open Quantum Materials Database", "space_group": "Cmcm", "cell": {"a": 5.556, "b": 8.529, "c": 6.201}, "sites": [["Li", "4c", 0, 0.3362, 0.25], ["Mg", "4a", 0, 0, 0], ["As", "4c", 0, 0.6501, 0.25], ["O", "8f", 0, 0.237, 0.5255], ["O", "8g", 0.2412, 0.5193, 0.25]]}}, "values": {"formation_energy_eV_per_atom": -2.18, "energy_above_hull_meV_per_atom": 8, "cohesive_energy_eV_per_atom": 4.68, "band_gap_eV": 4.23, "gap_is_direct": false, "least_direct_gap_eV": 4.28, "density_g_per_cm3": 3.84, "volume_Å3_per_atom": 10.51, "magnetic_order": "none", "dimensions_of_bonding": 3, "is_polar": false, "nearest_neighbours_Å": {"As–O": 1.67, "Li–O": 1.92, "Mg–O": 2.04}, "neighbours": {"Li": "4 O (2 at 1.92 and 2 at 2.07 Å) [LiO₄, with angles of 80, 109 and 129°]", "Mg": "6 O (2 at 2.04 and 4 at 2.14 Å) [MgO₆ octahedron, angles 86 to 94°]", "As": "4 O (2 at 1.67 and 2 at 1.72 Å) [AsO₄ tetrahedron, angles 102 to 111°]", "O1": "1 As at 1.67 Å, 1 Li at 1.92 Å and 1 Mg at 2.04 Å", "O2": "1 As at 1.72 Å, 1 Li at 2.07 Å and 2 Mg at 2.14 Å"}, "shortest_distances_of_other_pairs_Å": {"Mg–Mg": 3.11, "Li–Mg": 3.25}, "lowest_mixture_of_other_formulas": [{"formula": "LiMg4(AsO4)3", "space_group": "I-42d", "share_of_atoms": 0.714, "formation_energy_eV_per_atom": -2.227, "structure_is_by_analogy": true}, {"formula": "Li3AsO4", "space_group": "Pmn2_1", "share_of_atoms": 0.286, "formation_energy_eV_per_atom": -2.087, "structure_is_from": "the Materials Project"}], "energy_above_that_mixture_meV_per_atom": 8}, "notes_on_the_results": {"notes": ["Through its 4 O, Li shares an edge with 1 As, and corners with 6 Mg and 2 As. Through its 6 O, Mg shares edges with 2 Mg, and corners with 6 Li and 6 As. Through its 4 O, As shares an edge with 1 Li, and corners with 2 Li and 6 Mg.", "Another structure of this formula, one from the Materials Project in space group Pnma, lies 4 meV per atom below the crystal, which counts as a tie, and its volume is about 2% larger.", "No moments survive from a start with parallel spins.", "The band gap is indirect, from the zone-boundary point k = (0, 1, 0) to Γ. The least direct gap lies at Γ. Here k is in the reciprocal axes of the conventional cell."]}, "run_times": {"relaxation_and_ground_state": ["The learned potential PET-MAD, first guess at the structure, which DFT may not use (14 atoms): 13 s on 4 vCPUs (AMD EPYC).", "r²SCAN single point, 2 runs (14 atoms): 9 s (60 k-points, spin-polarised) and 10 s (288 k-points) on 4 vCPUs (AMD EPYC).", "r²SCAN relaxation (14 atoms, 60 k-points, 6 steps): 6 s on 4 vCPUs (AMD EPYC).", "r²SCAN single point with band energies, 2 runs (14 atoms, 60 k-points): 4 s (bands at 8 k-points) and 7 s (bands at 91 k-points) on 4 vCPUs (AMD EPYC).", "Together these used 3.3 vCPU-minutes."]}}